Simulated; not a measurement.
{"formula": "Cu2ZrTeS2", "space_group": "C2/m", "property": "spin–orbit splittings at the band edges", "method": {"name": "r²SCAN with spin–orbit coupling", "program": "dft", "known_error": "In our tests on 11 semiconductors with no atom heavier than tellurium, r²SCAN's split-off energies were typically 5% under the measured ones (in Carrier and Wei, arXiv:cond-mat/0403409), while its gaps are usually too narrow, and its spin splittings have had only one test against measurement (Sakano et al., arXiv:1205.3005)."}, "notes": ["The bands, and so the gap, were made self-consistent with spin–orbit coupling, with no atom moved.", "The crystal has an inversion, which with time reversal keeps every level twofold, so no band's spins are split.", "Coordinates of k are in the reciprocal axes of the conventional cell.", "The remaining notes are on the crystal's structure and ground state.", "r²SCAN puts Cu's and Ag's filled d levels too high, so such a compound's gap is typically 0.6 to 1.1 eV too narrow, and can close."], "structure": {"cell": {"a": 19.455, "b": 3.854, "c": 6.899, "beta": 100.72}, "sites": [["Cu", "4i", 0.0529, 0, 0.1505], ["Cu", "4i", 0.2957, 0, 0.5186], ["Zr", "4i", 0.3415, 0, 0.9539], ["Te", "4i", 0.0773, 0, 0.7901], ["S", "4i", 0.2454, 0, 0.2083], ["S", "4i", 0.405, 0, 0.6813]], "relaxed_in": "r²SCAN", "starting_structure": "a calculated one from the Open Quantum Materials Database"}, "values": {"r²SCAN_gap_without_the_coupling_eV": 0.27, "r²SCAN_gap_with_the_coupling_eV": 0.24, "valence_top_at": "Γ", "conduction_bottom_at": "zone-boundary point k = (0, 0, 0.5)", "valence_spin_splitting_meV": 0, "valence_spin_splitting_coefficient_α_eV_Å": 0, "conduction_spin_splitting_meV": 0, "conduction_spin_splitting_coefficient_α_eV_Å": 0}, "ground_state": {"method": "r²SCAN", "program": "dft", "energy_above_hull_meV_per_atom": 79, "magnetic_order": "none"}, "notes_on_the_results": {"notes": ["Without the coupling, neither edge is a threefold level that lies clear of the other bands, so no split-off energy is given."]}, "run_times": {"this_property": ["r²SCAN+SOC single point with band energies (12 atoms, 64 k-points, with a search for the band edges over many further k-points): 13 s on 16 vCPUs (AMD EPYC)."]}}